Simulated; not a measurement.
{"reaction": "InH3 → InH + H2", "what": "Reductive elimination of H–H from indium trihydride, in the gas", "about": "Each species is calculated as one uncharged molecule in vacuum, in its lowest form found, whatever its form in a real solid, liquid or vapour. Molecules are chosen to fill series, and some have never been made.", "series": ["Reductive elimination of H–H from MH3, in the gas", "Reductive elimination of H–X from InH2X, in the gas"], "method": {"program": "The DFT code, in Gaussian basis sets, with all electrons and scalar relativity (X2C).", "structures": "Shapes, conformers and spins were searched with the learned potential OrbMol-v2. The lowest few of each spin were then relaxed in PBE0-D3(BJ), which also gave the harmonic vibrations. That used x2c-TZVPPall on C and H, and the energies' basis on other atoms.", "energies": "Single points on those structures, each with a search for lower electronic states, in x2c-TZVPPall (quadruple zeta from K on) with added diffuse functions, and with no counterpoise correction. Open shells are unrestricted, and so is a singlet where that lowers it. Each species has the spin that is lowest in ωB97M-V, which is the main method. ωB97M(2) is a double hybrid.", "CCSD(T)": "On restricted Hartree–Fock orbitals, in x2c-TZVPPall, plus MP2's change on going to x2c-QZVPPall with added diffuse functions. Hf to Hg instead have cc-pwCVTZ-PP and cc-pwCVQZ-PP, with core potentials. The valence is correlated, with any shells just under it, and the rest is frozen. It isn't extrapolated to a complete basis.", "thermal_terms": "An ideal gas at 1 bar, of rigid rotors with PBE0-D3(BJ)'s unscaled harmonic vibrations. The entropy of modes under about 100 cm⁻¹ is damped by Grimme's formula. Only one conformer counts, so entropies and free energies of floppy molecules are rough. All the methods share these terms, and the spin–orbit shift.", "charges_and_bond_orders": "Intrinsic charges and spin populations come from the DFT code's own form of intrinsic atomic orbitals, and bond orders are Wiberg–Mayer indices in similar orbitals.", "spin_orbit_coupling": "Its shift is that of self-consistent two-component PBE0, in a triple-zeta basis with spin–orbit core potentials on heavy atoms. A light degenerate radical has its first-order lowering instead, and a free F, Cl or Br atom has its hydride's shift plus that lowering (an atom's from the DFT code's built-in PBE atom)."}, "check_against_measurements": "This reaction counts as unchecked, as the check had too few cases like it. On 16 measured enthalpies of reductive elimination (of H2, CH4, SiH4 or a halogen, mostly from groups 13 and 14), ωB97M-V is off by a mean of 11 kJ/mol (3.7%), and passes the marks that were set beforehand.", "check_of_the_search": "Of 139 random reactions that were searched again, with 2.5 times the effort and other random starts, 0 of 263 species and 2 of 32 saddles came out over 4 kJ/mol lower. The largest fall in a barrier was 41 kJ/mol (13%). The reaction enthalpies moved by a mean of 0.1 kJ/mol (0.04%). That leaves out 1 whose repeat hadn't ended.", "products_less_reactants": {"enthalpy_at_298_K_kJ_per_mol": {"ωB97M-V": 19.0, "PBE0-D3(BJ)": 17.5, "r²SCAN-D4": 19.2, "ωB97M(2)": 13.1, "CCSD(T)": -0.3}, "agreement": "The 5 values leave its sign open, as at least one is within 4 kJ/mol of zero. They span 20 kJ/mol, or 103% of ωB97M-V's.", "its_parts_kJ_per_mol": {"ωB97M-V electronic energy": 21.0, "spin–orbit shift": 0.2, "PBE0-D3(BJ) zero-point energy": -8.5, "heating to 298 K": 6.2}, "PBE0-D3(BJ)_entropy_at_298_K_J_per_mol_K": 109, "ωB97M-V_Gibbs_energy_at_1_bar_kJ_per_mol": {"298 K": -14, "500 K": -36, "700 K": -59}, "D3(BJ)_dispersion's_part_of_PBE0's_value_kJ_per_mol": 1.5}, "barrier": {"path": "One step, in the reactant's spin, in which a hydrogen moves from the centre to the ligand, which leaves. No other mechanism was searched, and one may be faster.", "search": "It's the lowest found in 16 tries with the learned potential OrbMol-v2, refined in PBE0-D3(BJ). It was followed downhill to both sides in PBE0-D3(BJ) too.", "check_against_measurements": "This reaction counts as unchecked, as the check had too few cases like it. A check on 9 measured activation energies (of β-hydride elimination from alkyls of B, Al and Ga, and of the decay of SiH4, Si2H6 and GeH4) missed its marks, as only 5 gave a saddle in PBE0. With ωB97M-V added for such saddles, 9 of the same cases give one, and ωB97M-V is off by a mean of 10 kJ/mol (6.3%), and most on Si2H6, whose saddle lies under its products. Its changes between like molecules are 83% off, and too few are clear for a verdict.", "from_the_separate_reactants_to_the_saddle_without_tunnelling": {"enthalpy_at_298_K_kJ_per_mol": {"ωB97M-V": 230.2, "PBE0-D3(BJ)": 211.6, "r²SCAN-D4": 202.6, "ωB97M(2)": 232.1, "CCSD(T)": 212.3}, "agreement": "The 5 values agree on its sign. They span 29 kJ/mol, or 13% of ωB97M-V's.", "its_parts_kJ_per_mol": {"ωB97M-V electronic energy": 237.3, "spin–orbit shift": 0.0, "PBE0-D3(BJ) zero-point energy": -6.8, "heating to 298 K": -0.3}, "PBE0-D3(BJ)_entropy_at_298_K_J_per_mol_K": 14, "ωB97M-V_Gibbs_energy_at_1_bar_kJ_per_mol": {"298 K": 226, "500 K": 223, "700 K": 221}, "D3(BJ)_dispersion's_part_of_PBE0's_value_kJ_per_mol": -0.1}, "saddle_in_PBE0-D3(BJ)": {"imaginary_wavenumber_cm⁻¹": 1323, "breaking": [{"bond": "In–H", "length_Å": 2.001, "order": 0.82}, {"bond": "In–H", "length_Å": 1.698, "order": 0.79}], "forming": [{"bond": "H–H", "length_Å": 1.479, "order": 0.15}], "moving_hydrogen's_intrinsic_charge_e": -0.13, "centre's_intrinsic_charge_e": 0.24, "atoms_Å": "In 0.000 0.000 0.000; H -1.643 0.005 -0.426; H 1.100 0.783 1.029; H -0.170 1.471 1.346"}}, "rates": {"method": "Transition-state theory for this one path, with no tunnelling or recrossing. It's capped where the step or its reverse would outrun the collisions of hard spheres 5 Å across. It's the forward rate alone, in the high-pressure limit, so a small molecule at a reactor's pressure can be far slower, and a surface far faster. The rates aren't checked against measurements, and an error of 10 kJ/mol changes one 8-fold at 300 °C. The methods share their entropies, whose error can be tenfold too, and isn't in the spread.", "200 °C": {"log10_of_the_rate_per_s": {"ωB97M-V": -11.7, "PBE0-D3(BJ)": -9.7, "r²SCAN-D4": -8.7, "ωB97M(2)": -11.9, "CCSD(T)": -9.7}, "spread_across_methods_in_powers_of_ten": 3.3, "in_ωB97M-V": {"set_by": "the saddle", "ΔH_kJ_per_mol": 230, "log10_of_the_prefactor_of_exp(−ΔH/RT)_per_s": 13.6}}, "300 °C": {"log10_of_the_rate_per_s": {"ωB97M-V": -7.2, "PBE0-D3(BJ)": -5.5, "r²SCAN-D4": -4.7, "ωB97M(2)": -7.4, "CCSD(T)": -5.6}, "spread_across_methods_in_powers_of_ten": 2.7, "in_ωB97M-V": {"set_by": "the saddle", "ΔH_kJ_per_mol": 229, "log10_of_the_prefactor_of_exp(−ΔH/RT)_per_s": 13.7}}, "400 °C": {"log10_of_the_rate_per_s": {"ωB97M-V": -4.0, "PBE0-D3(BJ)": -2.6, "r²SCAN-D4": -1.9, "ωB97M(2)": -4.2, "CCSD(T)": -2.6}, "spread_across_methods_in_powers_of_ten": 2.3, "in_ωB97M-V": {"set_by": "the saddle", "ΔH_kJ_per_mol": 229, "log10_of_the_prefactor_of_exp(−ΔH/RT)_per_s": 13.7}}}, "species": [{"species": "InH3", "name": "indium trihydride", "formula": "H3In", "spin": "singlet", "starts_relaxed": {"by the learned potential": 16, "by DFT, until clearly higher": 3}, "in_PBE0-D3(BJ)": {"bonds_to_the_centre": [{"ligand": "H", "count": 3, "distances_Å": {"In–H": 1.725}, "bond_order": 0.94, "relaxed_force_constant_N_per_m": 189, "ligand's_intrinsic_charge_e": -0.18}], "angles_degrees": {"H–In–H": [120]}, "centre's_charge_e": {"intrinsic": 0.55, "Bader": 1.1}, "dipole_moment_D": 0.0, "highest_filled_level_eV": -8.17, "orbital_gap_eV": 6.27, "zero_point_energy_kJ_per_mol": 43.5, "entropy_at_298_K_J_per_mol_K": 229, "strongest_harmonic_infrared_bands_[cm⁻¹,km/mol]": [[603, 333], [622, 185], [1812, 604]], "atoms_Å": "In 0.000 0.000 0.000; H -1.164 -0.651 -1.095; H 1.631 -0.562 -0.040; H -0.467 1.212 1.135"}}, {"species": "InH", "name": "indium monohydride", "formula": "HIn", "spin": "singlet", "spins_tried": ["singlet", "triplet"], "starts_relaxed": {"by the learned potential": 14, "by DFT, until clearly higher": 2}, "in_PBE0-D3(BJ)": {"bonds_to_the_centre": [{"ligand": "H", "count": 1, "distances_Å": {"In–H": 1.851}, "bond_order": 0.94, "relaxed_force_constant_N_per_m": 124, "ligand's_intrinsic_charge_e": -0.24}], "centre's_charge_e": {"intrinsic": 0.24, "Bader": 0.5}, "dipole_moment_D": 0.8, "highest_filled_level_eV": -5.7, "orbital_gap_eV": 3.95, "zero_point_energy_kJ_per_mol": 8.7, "entropy_at_298_K_J_per_mol_K": 208, "strongest_harmonic_infrared_bands_[cm⁻¹,km/mol]": [[1454, 933]], "atoms_Å": "In 0.000 0.000 0.000; H -0.971 0.899 1.295"}}, {"species": "H2", "name": "hydrogen", "formula": "H2", "smiles": "[H][H]", "spin": "singlet"}], "run_times": ["search over shapes, conformers and spins, with the learned potential OrbMol-v2, 3 runs (2 to 4 atoms): 8 to 14 s each on 4 vCPUs (AMD EPYC).", "PBE0-D3(BJ) relaxations and vibrations, in the DFT code, 3 runs (2 to 4 atoms): 3 to 63 s each on 4 vCPUs (AMD EPYC).", "single points in four functionals, with PBE0's charges and bond orders, in the DFT code, 4 runs (2 to 4 atoms): 10 to 46 s each on 4 vCPUs (AMD EPYC).", "PBE0 single points without and with spin–orbit coupling, in the DFT code, 4 runs (2 to 4 atoms): 3 to 8 s each on 4 vCPUs (AMD EPYC).", "CCSD(T) in a triple-zeta basis, and MP2 in a quadruple-zeta one, in the DFT code, 4 runs (2 to 4 atoms): 3 to 13 s each on 4 vCPUs (AMD EPYC).", "search for the saddle point, with the learned potential OrbMol-v2 (4 atoms): 58 s on 4 vCPUs (AMD EPYC).", "PBE0-D3(BJ) saddle search and vibrations, in the DFT code (4 atoms): 85 s on 4 vCPUs (AMD EPYC)."]}